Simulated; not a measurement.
{"formula": "CaF2", "space_group": "P6_3/mmc", "property": "Seebeck coefficient against doping and temperature", "of": {"carriers": "electrons"}, "method": {"name": "Boltzmann equation at a constant relaxation time, on r²SCAN's bands with spin–orbit coupling", "program": "The DFT code and BoltzTraP2 26.3.1"}, "notes": ["BoltzTraP2 interpolated the bands from 89 k-points that symmetry leaves distinct, and misses further points near the edges by about 1 meV.", "Each mass is that of one parabolic band with as many electrons and the same conductivity or Seebeck coefficient.", "The values without an axis are for grains of all orientations side by side.", "While one sign of carrier conducts, the coefficient depends on how the relaxation time changes with energy, and not on its length. The second set of values has scattering in proportion to the density of states, which in doped crystals missed measurements by more, nearly always falling short, and sometimes had the wrong sign.", "The highest power factor is sought among the dopings of 10¹⁷ to 10²¹ per cm³ that give the coefficient the carriers' own sign, and leave the Fermi level within 0.5 eV of the gap.", "Doping only moves the Fermi level in the static crystal's bands, which is crude at 10²¹ per cm³. Phonon drag and polarons are left out, and whether the crystal can be so doped or so heated isn't calculated.", "The remaining notes are on the crystal's structure and ground state.", "The gap of a halide in r²SCAN is typically 25 to 35% too narrow, by our tests."], "caution": "Some of these results are doubtful; see the notes after them.", "structure": {"cell": {"a": 3.861, "c": 5.579}, "sites": [["Ca", "2c", "1/3", "2/3", 0.25], ["F", "2a", 0, 0, 0], ["F", "2d", "1/3", "2/3", 0.75]], "relaxed_in": "r²SCAN", "starting_structure": "a calculated one from the Materials Cloud three-dimensional crystals database, as copied in the data set Massive Atomic Diversity"}, "values": {"net_doping_per_cm3": [1e+18, 1e+19, 1e+20, 1e+21], "seebeck_coefficient_microvolt_per_K": {"300 K": [-444, -250, -91, -22], "600 K": [-535, -338, -156, -45], "900 K": [-589, -391, -202, -70]}, "seebeck_coefficient_with_scattering_by_density_of_states_microvolt_per_K": {"300 K": [-394, -205, -62, -9], "600 K": [-485, -290, -115, -17], "900 K": [-537, -340, -155, -25]}, "seebeck_coefficient_by_axis_microvolt_per_K": {"a": {"300 K": [-443, -250, -90, -21], "600 K": [-533, -336, -154, -44], "900 K": [-587, -389, -200, -69]}, "c": {"300 K": [-444, -251, -92, -23], "600 K": [-536, -340, -158, -46], "900 K": [-591, -393, -204, -70]}}, "conductivity_over_relaxation_time_1e18_per_ohm_m_s": {"300 K": [0.044, 0.43, 4.2, 36], "600 K": [0.042, 0.42, 4.1, 36], "900 K": [0.041, 0.41, 4.0, 35]}, "conductivity_over_relaxation_time_by_axis_1e18_per_ohm_m_s": {"a": {"300 K": [0.032, 0.31, 3.0, 25], "600 K": [0.03, 0.3, 3.0, 24], "900 K": [0.029, 0.29, 2.9, 24]}, "c": {"300 K": [0.067, 0.67, 6.6, 58], "600 K": [0.066, 0.66, 6.5, 58], "900 K": [0.065, 0.65, 6.4, 57]}}, "fermi_level_above_the_conduction_band_bottom_eV": {"300 K": [-0.07, 0.0, 0.11, 0.48], "600 K": [-0.19, -0.07, 0.09, 0.47], "900 K": [-0.34, -0.15, 0.05, 0.46]}, "conductivity_mass_in_electron_masses": {"300 K": [0.65, 0.65, 0.67, 0.79], "600 K": [0.67, 0.67, 0.68, 0.79], "900 K": [0.69, 0.69, 0.7, 0.81]}, "seebeck_mass_in_electron_masses": {"300 K": [0.68, 0.68, 0.69, 0.73], "600 K": [0.69, 0.69, 0.7, 0.75], "900 K": [0.7, 0.7, 0.7, 0.8]}, "highest_power_factor_over_relaxation_time_1e10_W_per_m_K2_s": {"300 K": 3.7, "600 K": 10, "900 K": 19}, "doping_at_that_power_factor_per_cm3": {"300 K": 5e+19, "600 K": 1e+20, "900 K": 3e+20}, "seebeck_coefficient_at_that_power_factor_microvolt_per_K": {"300 K": -128, "600 K": -133, "900 K": -132}, "gap_of_these_bands_eV": 6.94}, "ground_state": {"method": "r²SCAN", "program": "dft", "energy_above_hull_meV_per_atom": 191, "magnetic_order": "none"}, "notes_on_the_results": {"notes": ["The bands have a gap of 6.94 eV, against a gap of 6.94 eV without spin–orbit coupling.", "Within 0.3 eV of their bottom, the conduction bands have minima at Γ (one valley).", "The remaining notes are on the crystal's structure and ground state.", "The crystal lies 191 meV per atom above another structure of this formula, a measured one (COD 2300449) in space group Fm-3m."], "on_the_method": {"known_error": "In our only tests with gaps over 1 eV in r²SCAN, on three oxides and TiCoSb, whose gaps reach 2.2 eV, it fell short of all 14 measured coefficients, typically by a third."}}, "run_times": {"this_property": ["r²SCAN+SOC single point with band energies, 3 runs (6 atoms, 144 k-points): from 8 s (bands at 10 k-points) to 17 s (bands at 56 k-points) on 4 vCPUs (AMD EPYC), summing to 40 s.", "BoltzTraP2, band interpolation and Boltzmann transport (6 atoms, 9 bands, 89 irreducible k-points): 8 s on 4 vCPUs (AMD EPYC).", "BoltzTraP2, band interpolation and search for valleys (6 atoms, 9 bands, 89 irreducible k-points): 3 s on 4 vCPUs (AMD EPYC).", "Together these used 3.4 vCPU-minutes."]}}